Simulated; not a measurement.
{"formula": "ErCrO4", "space_group": "I4_122", "property": "vacancy", "of": {"defect": "O vacancy", "charge": 0}, "method": {"name": "r²SCAN+U (U = 1 eV on Cr) supercell, relaxed in a fixed cell", "program": "our DFT code", "known_error": ""}, "notes": ["It is in a ferromagnetic supercell of 72 atoms that repeats every 10.0 Å.", "The 4f electrons of Er are held in the core, so a vacancy's electrons or holes can't change their number here. If they do in the real crystal, the vacancy takes less energy.", "With a U, the energy of elemental O has a shift that is fitted to measured formation enthalpies.", "In the compound the chemical potential of O is at most its element's, and wherever it is lower, the vacancy costs less by as much.", "Only the neutral defect was calculated, though in a crystal with a gap a charged one may cost less.", "The remaining notes are on the crystal's structure and ground state.", "Er is calculated as trivalent, with its 4f electrons held in the core, so their moment and levels are left out. Its PAW file is pslibrary's, regenerated with an added f projector that was set by agreement with VASP.", "r²SCAN+U can choose the wrong magnetic order, or give one to a crystal that really has none.", "With a U, an order of the d orbitals can distort a crystal far more than it really does."], "structure": {"cell": {"a": 7.046, "c": 6.193}, "sites": [["Er", "4a", 0, 0, 0], ["Cr", "4b", 0, 0, 0.5], ["O", "16g", 0.0048, 0.6841, 0.9256]], "relaxed_in": "r²SCAN+U (U = 1 eV on Cr)", "starting_structure": "a measured one from the Crystallography Open Database"}, "values": {"formation_energy_with_its_atom_put_in_its_element_eV": 3.95, "element_as": "O₂'s fitted energy", "change_of_net_moment_without_4f_moments_muB": 2.0}, "ground_state": {"method": "r²SCAN+U", "program": "our DFT code", "energy_above_hull_meV_per_atom": 0, "magnetic_order_without_4f_moments": "ferromagnetic"}, "notes_on_the_results": {"notes": ["Relaxing moves the nearest atom, Cr, by 0.21 Å outwards.", "The crystal's gap in r²SCAN+U is 0.38 eV, and the vacancy leaves no level deep in it, and no free electrons or holes. Its filled levels lie in the valence band or near it, so any electrons that it frees lie that low, which doesn't rule out a deep donor.", "Taken as a simple anion's, the vacancy frees two electrons. A U can hold them on single atoms, so relaxations were started with them on chosen atoms, and with none chosen. In the lowest, they go mainly to 1 Cr at 1.7 Å from the empty site. The moment within that atom's sphere is 2.0 μB, against 0.8 in the crystal. Every start ended in that state. Other placements may be lower.", "A learned potential (PET-OMat) gave DFT its first guess, and found no other low minimum by pushing the atoms around this vacancy.", "The remaining notes are on the crystal's structure and ground state.", "The crystal's structure is within 0.1 Å of space group I4_1/amd.", "The crystal's relaxation began in space group I4_1/amd with 12 atoms in the primitive cell, and didn't keep that symmetry.", "In our tests on oxides of tetravalent or pentavalent Cr, so narrow a gap in r²SCAN with a U was typically a quarter of HSE06's. So it may be several times too narrow, though the only one that we could set against measurement was too wide."]}, "run_times": {"this_property": ["The learned potential PET-OMat, relaxations of a supercell with a vacancy (71 atoms, 1 defect position): 79 s on 16 vCPUs (AMD EPYC).", "Our DFT code, r²SCAN+U relaxation in a fixed cell, 4 runs (16 k-points, spin-polarised): from 3.2 min (72 atoms, 6 steps) to 9.8 min (71 atoms, 10 steps) on 16 vCPUs (Intel Xeon), summing to 23 min.", "Our DFT code, r²SCAN+U single point (12 atoms, 96 k-points, spin-polarised): 32 s on 4 vCPUs (Intel Xeon).", "Our DFT code, r²SCAN+U single point, 2 runs (spin-polarised): 30 s (12 atoms, 288 k-points) and 5.3 min (71 atoms, 48 k-points) on 16 vCPUs (Intel Xeon).", "Together these used 8.1 vCPU-hours.", "Its runs, timed or not, include those on the perfect crystal, but not any shared ones behind its element's energy."]}}